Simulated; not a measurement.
{"title": "A matched pair for the selective deposition of HfO₂: Hf(NMe₂)₄, with SiMe₂(nOct)(NMe₂) as the inhibitor, on W(110) and on HfO₂", "precursor": "Hf(NMe₂)₄ [tetrakis(dimethylamido)hafnium]", "inhibitor": "SiMe₂(nOct)(NMe₂) [(dimethylamino)dimethyl(octyl)silane]", "co-reactant": "H₂O [water]", "series": ["Selective deposition: Hf(NMe₂)₄ [tetrakis(dimethylamido)hafnium], after each inhibitor, on two surfaces. The first is bare W(110), and the second is amorphous HfO₂ with 6.7 OH per nm²"], "method": "Plane-wave PAW DFT, on periodic slabs. Learned potentials quenched any glass and proposed the poses and paths, and r²SCAN+rVV10 refined the lowest, so it gives the structures, bond lengths and charges. The other functionals' energies are single points on those structures, with hybrids only where the slab has a gap. A lower pose or path may exist, and only a few sorts of first reaction were searched. On a layer those were up to three sorts at what is left of the surface, and one attack on the inhibitor.", "known_errors": "Such calculations failed our test of whether they predict a measured selectivity. A kinetic rule, which we fixed beforehand, turned their energies into a call of growth on one surface, on the other, or with no selectivity. It was right for 22 of 50 published cases (44%), where always saying “no selectivity” is right for 25. Of the 25 selective cases it got 6 and had 3 backwards, and it called 9 of the other 25 selective. Where all the functionals agreed it was right for 19 of 38. On 24 further cases it got 11, as does that same guess. This tests the slabs, the energies and that rule together, and says nothing of any one energy's accuracy. The simpler comparisons of rates that are given here weren't tested themselves, and neither they nor the methods' agreement should be read as a forecast of whether or where a film grows. Each surface is one small, ideal patch, which is taken to stay as it is. A rate is that of the most reactive site that was found, however scarce, so a face with few such sites can seem as reactive as one with many. Steps, grain boundaries, dirt, later reactions, the precursor's decomposition in the gas and the growth of nuclei are left out, so a ratio of first steps' rates isn't a film's selectivity. This method's transition states missed our check against measurements: r²SCAN+rVV10 put 18 of 19, mostly of small molecules on silicon and metals, lower against the gas than experiments do, and was off by 0.38 eV on average (76% of their mean size, or 3.7 decades in a rate at 250 °C), and rev-vdW-DF2 by 0.30 eV (59%). A second check judged r²SCAN+rVV10's mean errors by pass marks that we fixed beforehand. Its measurements are mostly of small molecules, and its desorptions mostly of weakly bound ones, near 200 K. The 55 free-energy barriers to desorption from metals were 22% off, mostly too high, which passes, but is no better than guessing one value for all (rev-vdW-DF2 was 30% off, mostly too low, and misses). Without Au and Ag r²SCAN+rVV10's error is 32%, which would miss. The 31 on bare oxides and graphite were 18% off, which passes (rev-vdW-DF2 was 29% off, and misses). The 20 prefactors of desorption were 1.5 decades off, mostly too high, which only just passes, but is no better than guessing one value for all. The 16 free-energy barriers to a first reaction on metals were 26% off, mostly too low, which misses (rev-vdW-DF2 was 26% off, mostly too low, and misses). The 14 free-energy barriers to a layer's decomposition on metals were 51% off, mostly too high, which misses, and is no better than guessing one value for all (rev-vdW-DF2 was 50% off, and misses). The worst was four times too high, in a perfect layer that left its fragments no free site, and 3 more layers gave no value. The 10 chances that a precursor reacts at a collision were 4.2 decades off, too high in 8, which misses, and is no better than guessing one value for all (rev-vdW-DF2 was 4.0 decades off, too high in 8, and misses). About half of those references are our estimates from the dose that saturates a face, whereas the calculation is for its best site. The 12 chances that H₂ or CH₄ reacts at a collision with a metal were 1.6 decades off, too high in 12, which passes (rev-vdW-DF2 was 1.0 decades off, too high in 10, and passes). The 43 full layers' densities were 27% off, which misses. On metals the outcome was right for 42 of 43 molecules that react on heating, and 18 of 27 that leave whole, which misses. Another 5 of its slowest cases hadn't ended. No rate was checked for a precursor of Mo, Ru or Hf, on a native oxide, or for any precursor on a layer.", "definitions": "Energies are electronic ones, in eV, with no zero-point term. A binding energy, a top and a reaction energy count from the surface and the molecule apart, and are negative where they lie lower. A reaction's top is its highest saddle, or what stands in for one, and its products may lie higher still. Its barrier is that top above the whole molecule's bound state, as it's given. No barrier was searched between that state and the gas or a path's start, so the desorption barrier is taken as the binding's size. A reaction's values are those of the site where its path was followed, and its product may lie lower at another. A table of the fastest reaction's rates takes each method's own fastest at each temperature. But on a layer each reaction's way in from the gas was followed too, and gives the top where it's the harder step. A layer's loss counts from the intact layer, with any co-reactant apart. It's that of one of the better-held molecules, so a weaker one may go sooner, and the last ones later. A method that has no value for it is given r²SCAN+rVV10's in the fates. Those and the uptakes are a freshly dosed layer's, before any co-reactant. A star marks what is bound to the surface, and ·H a molecule or ligand that has taken up a hydrogen.", "rates": {"about": "Rates are by transition-state theory, from each named method's energies on r²SCAN+rVV10's structures, with a value for each temperature. The spread is the range of the methods' logarithms. rev-vdW-DF2 and optB88-vdW are close kin, so their agreement shows little. Gases are ideal, with their translation, rigid rotation, symmetry number and spin. Calculated vibrations are r²SCAN+rVV10's harmonic ones, of the whole molecule and of the surface's light atoms that it engages. A small imaginary one counts as real, and any under 50 cm⁻¹ is raised to that. Estimated vibrations come from a rule of ours, which turns a gas's rigid motions into soft vibrations and is fitted to calculated ones, so their prefactors are only typical ones. On 919 calculated states, most of them outside that fit, it misses the free energy's thermal part by 12% on average (about 13-fold in a rate at 280 °C), and by far more with bulky ligands, so it's shifted to match a like calculated state where there is one. For a bulky precursor that is bonded or reacting on an insulator's layer, that shift instead comes from fits of ours to how tightly its structure is held, made on about 4,000 calculated states. With each face left out in turn, they miss those states' thermal part by 5% on average (about threefold in a rate at 250 °C). They're less sure in the most crowded states, and at a top that is no saddle. On a conductor's layer the same fits are used, and are less sure, since they were made on insulators. They're corrected there by half of their mean miss on the clean face, for that precursor or else for others. Every site is taken to cover 0.2 nm², to match the calculated one, to ignore its neighbours and to trap each molecule that strikes it while it's empty. Desorption follows from that by detailed balance. “At once” marks a constant over kT/h, about 10¹³ s⁻¹, where this theory fails and no spread is given. A reaction's rate is how fast an unreacted site is converted for good, if that were its only reaction. A product can fall back until its by-product leaves, or until a further step uses it up, which is assumed to take a second. Only the time that a site spends unreacted is counted, so a rate can exceed that step's. A layer's group that leaves as a molecule counts as lost only once it's in the gas. An H atom that splits off an arriving molecule on a metal is assumed not to return. The rate includes the wait for a molecule, so it can't exceed the collisions, and methods that all reach that limit may still differ on the barrier. Tunnelling, other conformers and a weakly bound molecule's free gliding are left out, so the spread isn't the whole error. These are single steps on an ideal face, and not rates of growth.", "celsius": [150, 250, 350], "pressures_Pa": {"precursor": 10, "inhibitor": 100, "co-reactant": 100}}, "surfaces": {"W(110)": {"is": "bare W(110)", "work_function_eV": {"r²SCAN+rVV10": 4.99}}, "HfO₂": {"is": "amorphous HfO₂ with 6.7 OH per nm²", "note": "This is one patch of 1.2 nm² of one glass, whose sites differ from each other and from other patches'.", "slab's_band_edges_from_the_vacuum_eV": {"r²SCAN+rVV10": {"highest_filled": -5.69, "lowest_empty": -1.4}, "HSE06-D3(BJ)": {"highest_filled": -6.39, "lowest_empty": -1.07}}}}, "precursor_on_the_clean_surfaces": {"W(110)": {"cell": "1.13 nm², 64 atoms before the gas, 3×3 k-points and 510 eV", "whole_molecule": {"held_by": "3 bonds between its Hf and the face's W and 3 bonds between its N and the face's W", "shortest_distances_Å": {"its Hf to the face's W": 2.97, "its N to the face's W": 2.3}, "its_most_stretched_bond": "Hf–N, by 7%", "bader_charge_of_the_bound_molecule_e": -0.37, "binding_energy_eV": {"r²SCAN+rVV10": -4.02, "rev-vdW-DF2": -3.41, "optB88-vdW": -3.36, "spread": "0.66 eV (16%)"}, "vibrations": "calculated", "desorption": {"log10_rate_constant_per_second": {"r²SCAN+rVV10": [-23.7, -14.6, -8.5], "rev-vdW-DF2": [-16.6, -8.8, -3.6], "optB88-vdW": [-15.9, -8.3, -3.2], "spread": [7.8, 6.3, 5.3]}}}, "fastest_reaction_by_r²SCAN+rVV10_at_250_C": {"equation": "Hf(NMe₂)₄ → C₈H₂₃HfN₄* + H*, by C–H scission", "sort": "scission of one of its C–H bonds", "lengths_at_its_top_Å": {"C–H, parting": 1.48}, "bader_charge_of_the_gas's_atoms_at_its_end_e": -1.24, "reaction_energy_eV": {"r²SCAN+rVV10": -4.89, "rev-vdW-DF2": -4.13, "optB88-vdW": -3.96, "spread": "0.93 eV (19%)"}, "vibrations": "calculated"}, "other_reactions": [{"equation": "Hf(NMe₂)₄ → Hf(NMe₂)₃* + NMe₂*", "doubts": ["Some of these results are doubtful; see the notes after them."], "r²SCAN+rVV10": {"reaction_energy_eV": -4.24}, "notes_on_the_results": {"doubts": ["At 250 °C its product mostly falls back.", "One of its bonds parts where no saddle was located, so its saddle is that of another stage."]}}]}, "HfO₂": {"cell": "1.19 nm², 105 atoms before the gas, 1×1 k-points and 540 eV", "doubts": ["Some of these results are doubtful; see the notes after them."], "whole_molecule": {"held_by": "1 bond between its Hf and the face's O, 1 bond between its N and the face's Hf and 1 hydrogen bond between its N and the face's H", "shortest_distances_Å": {"its Hf to the face's O": 2.13, "its N to the face's Hf": 2.33, "its N to the face's H": 1.88}, "its_most_stretched_bond": "Hf–N, by 11%", "bader_charge_of_the_bound_molecule_e": 0.07, "binding_energy_eV": {"r²SCAN+rVV10": -2.19, "rev-vdW-DF2": -1.83, "optB88-vdW": -2.14, "HSE06-D3(BJ)": -2.18, "ωB97M-V": -2.24, "spread": "0.41 eV (19%)"}, "vibrations": "calculated", "desorption": {"log10_rate_constant_per_second": {"r²SCAN+rVV10": [-2.5, 2.2, 5.5], "rev-vdW-DF2": [1.7, 5.7, 8.3], "optB88-vdW": [-1.9, 2.7, 5.9], "HSE06-D3(BJ)": [-2.4, 2.3, 5.5], "ωB97M-V": [-3.2, 1.7, 5.0], "spread": [4.9, 4.0, 3.3]}}}, "fastest_reaction_by_r²SCAN+rVV10_at_250_C": {"equation": "O–H* + Hf(NMe₂)₄ → O–Hf(NMe₂)₃* + HNMe₂", "doubts": ["Some of these results are doubtful; see the notes after them."], "sort": "exchange of its NMe₂ with the face's O–H", "lengths_at_its_top_Å": {"O–H, parting": 1.1, "H–N, forming": 1.5, "Hf–O, forming": 2.56}, "desorption_barrier_of_the_by_product_eV": {"r²SCAN+rVV10": 1.08, "rev-vdW-DF2": 0.94, "optB88-vdW": 1.08, "HSE06-D3(BJ)": 0.92, "ωB97M-V": 1.17, "spread": "0.25 eV (23%)"}, "vibrations": "calculated and estimated", "notes_on_the_results": {"doubts": ["Another proposed path, which might be lower, came to nothing in DFT."]}}, "other_reactions": [{"equation": "Hf(NMe₂)₄ → HfC₈H₂₄N₄(H)*, with what it took from the face in brackets", "no_result": "DFT followed it, but its top, its product or its rate was unsound, so its values are left out. As calculated it wasn't clearly faster than those that are given, though it might be."}, {"equation": "Hf(NMe₂)₄ → Hf(NMe₂)₃* + NMe₂*", "no_result": "DFT followed it, but its top, its product or its rate was unsound, so its values are left out. As calculated it wasn't clearly faster than those that are given, though it might be."}], "notes_on_the_results": {"doubts": ["The face has rearranged under the bound molecule, in that 1 of its Hf–O bonds parted. The binding includes that, and no barrier to it was searched for."]}}}, "inhibitor_on_the_clean_surfaces": {"W(110)": {"cell": "1.48 nm², 84 atoms before the gas, 3×3 k-points and 510 eV", "doubts": ["Some of these results are doubtful; see the notes after them."], "whole_molecule": {"held_by": "1 bond between its N and the face's W", "shortest_distances_Å": {"its N to the face's W": 2.42}, "its_most_stretched_bond": "Si–N, by 6%", "bader_charge_of_the_bound_molecule_e": -0.2, "binding_energy_eV": {"r²SCAN+rVV10": -2.25, "rev-vdW-DF2": -1.9, "optB88-vdW": -2.06, "spread": "0.35 eV (16%)"}, "vibrations": "calculated", "desorption": {"log10_prefactor_per_second_at_250_C": 21.6, "log10_rate_constant_per_second": {"r²SCAN+rVV10": [-5.8, -0.5, 3.0], "rev-vdW-DF2": [-1.6, 2.8, 5.8], "optB88-vdW": [-3.5, 1.3, 4.5], "spread": [4.2, 3.3, 2.8]}}}, "fastest_reaction_by_r²SCAN+rVV10_at_250_C": {"equation": "SiMe₂(nOct)(NMe₂) → C₁₂H₂₈NSi* + H*, by C–H scission", "doubts": ["Some of these results are doubtful; see the notes after them."], "sort": "scission of one of its C–H bonds", "lengths_at_its_top_Å": {"C–H, parting": 1.4}, "bader_charge_of_the_gas's_atoms_at_its_end_e": -1.14, "reaction_energy_eV": {"r²SCAN+rVV10": -3.09, "rev-vdW-DF2": -2.63, "optB88-vdW": -2.69, "spread": "0.46 eV (15%)"}, "vibrations": "calculated", "log10_prefactor_per_second_at_250_C": 12.2, "notes_on_the_results": {"doubts": ["On its path the molecule comes near its periodic image, so the values include that contact.", "Its reaction energy is that of a lower form of the product, to which no way was calculated."]}}, "other_reactions": [{"equation": "SiMe₂(nOct)(NMe₂) → SiC₁₁H₂₆N* + CH₃*", "doubts": ["Some of these results are doubtful; see the notes after them."], "r²SCAN+rVV10": {"reaction_energy_eV": -3.45}, "notes_on_the_results": {"doubts": ["On its path the molecule comes near its periodic image, so the values include that contact.", "Its reaction energy is that of a lower form of the product, to which no way was calculated."]}}, {"equation": "SiMe₂(nOct)(NMe₂) → SiMe₂(nOct)* + NMe₂*", "doubts": ["Some of these results are doubtful; see the notes after them."], "r²SCAN+rVV10": {"reaction_energy_eV": -3.42}, "notes_on_the_results": {"doubts": ["Another proposed path, which might be lower, came to nothing in DFT.", "On its path the molecule comes near its periodic image, so the values include that contact.", "Its reaction energy is that of a lower form of the product, to which no way was calculated."]}}], "notes_on_the_results": {"doubts": ["The bound molecule comes within 2.9 Å of its periodic image, so its energy includes that contact."]}}, "HfO₂": {"cell": "2.39 nm², 210 atoms before the gas, 1×1 k-points and 540 eV", "doubts": ["Some of these results are doubtful; see the notes after them."], "whole_molecule": {"held_by": "1 hydrogen bond between its N and the face's H", "shortest_distances_Å": {"its N to the face's H": 1.68}, "bader_charge_of_the_bound_molecule_e": 0.05, "binding_energy_eV": {"r²SCAN+rVV10": -1.77, "rev-vdW-DF2": -1.54, "optB88-vdW": -2.05, "HSE06-D3(BJ)": -2.14, "ωB97M-V": -1.87, "spread": "0.60 eV (34%)"}, "vibrations": "calculated", "desorption": {"log10_prefactor_per_second_at_250_C": 20.3, "log10_rate_constant_per_second": {"r²SCAN+rVV10": [0.0, 3.9, 6.5], "rev-vdW-DF2": [2.6, 6.0, 8.3], "optB88-vdW": [-3.4, 1.1, 4.2], "HSE06-D3(BJ)": [-4.4, 0.3, 3.5], "ωB97M-V": [-1.3, 2.9, 5.7], "spread": [7.0, 5.7, 4.8]}}}, "fastest_reaction_by_r²SCAN+rVV10_at_250_C": {"equation": "O–H* + SiMe₂(nOct)(NMe₂) → O–SiMe₂(nOct)* + HNMe₂", "doubts": ["Its top is the highest structure on the lowest way through all that DFT's search calculated, and may be no true saddle.", "Some of these results are doubtful; see the notes after them."], "sort": "exchange of its NMe₂ with the face's O–H", "lengths_at_its_top_Å": {"O–H, parting": 2.19, "H–N, forming": 1.02, "Si–O, forming": 1.87}, "desorption_barrier_of_the_by_product_eV": {"r²SCAN+rVV10": 0.28, "rev-vdW-DF2": 0.24, "optB88-vdW": 0.32, "HSE06-D3(BJ)": 0.29, "ωB97M-V": 0.27, "spread": "0.08 eV (29%)"}, "vibrations": "calculated", "log10_prefactor_per_second_at_250_C": 10.9, "notes_on_the_results": {"doubts": ["An approximate top stands in for its transition state, so its rate is rough."]}}, "other_reactions": [{"equation": "SiMe₂(nOct)(NMe₂) → SiMe₂(nOct)* + NMe₂*", "r²SCAN+rVV10": {"reaction_energy_eV": -1.06}, "notes_on_the_results": {"doubts": ["At 250 °C its product mostly falls back."]}}], "notes_on_the_results": {"doubts": ["The face has rearranged under the bound molecule, in that 1 of its Hf–O bonds parted. The binding includes that, and no barrier to it was searched for."]}}}, "inhibitor_layers": {"W(110)": {"form": "a layer of SiC₁₁H₂₆N and CH₃ from SiMe₂(nOct)(NMe₂), held by Si–W and N–W bonds (SiMe₂(nOct)(NMe₂) → SiC₁₁H₂₆N* + CH₃*)", "molecules_in_the_cell": 2, "molecules_per_nm2": 1.3, "height_Å": 7.8, "bonds_to_the_face_of_its_largest_fragment": {"Si–W": {"for_each_molecule": 2.5, "mean_Å": 2.74}, "N–W": {"for_each_molecule": 1.0, "mean_Å": 2.27}}, "share_of_the_face_hidden_from_above": 0.95, "widest_opening_from_above_Å": 1.2, "widest_opening_with_one_missing_Å": 4.1, "energy_of_adding_the_first_eV": {"r²SCAN+rVV10": -3.66, "rev-vdW-DF2": -3.14, "optB88-vdW": -3.07, "spread": "0.59 eV (16%)"}, "loss_by_heat": {"equation": "C₁₁H₂₆NSi* → C₈H₁₇* + C₃H₉NSi*", "doubts": ["Only the scission of one of each molecule's Si–C bonds was searched. Its other bonds may part far sooner.", "Some of these results are doubtful; see the notes after them."], "reaction_energy_eV": {"r²SCAN+rVV10": -0.14, "rev-vdW-DF2": -0.09, "optB88-vdW": 0.03, "spread": "0.17 eV (121%)"}, "vibrations": "estimated", "log10_rate_of_crossing_its_top_per_molecule_per_second": {"r²SCAN+rVV10": [5.6, 7.1, 8.1], "rev-vdW-DF2": [5.9, 7.4, 8.4], "optB88-vdW": [5.4, 6.9, 8.0], "spread": [0.5, 0.5, 0.4]}, "notes_on_the_results": {"doubts": ["By r²SCAN+rVV10 at 250 °C its product mostly falls back, so its rate of crossing is an upper limit on its decomposing by this path.", "Its top has no imaginary vibration among the atoms that were moved, so it's very flat, or needs more of the face to move.", "Its saddle is very loose, or another motion's.", "In C₁₁H₂₆NSi* → C₈H₁₇* + C₃H₉NSi* nothing was followed to the gas. Its products lie where the path ended, which may be far above their lowest places. So the molecule may decompose nearly as fast as it crosses that top."]}}, "loss_by_H₂O": {"equation": "C₁₁H₂₆NSi* + H₂O → C₁₁H₂₇NOSi + H*", "doubts": ["Some of these results are doubtful; see the notes after them."], "reaction_energy_with_the_by_product_in_the_gas_eV": {"r²SCAN+rVV10": 1.11, "rev-vdW-DF2": 0.98, "optB88-vdW": 1.14, "spread": "0.16 eV (14%)"}, "vibrations": "calculated", "log10_rate_per_molecule_per_second": {"r²SCAN+rVV10": [-9.6, -7.4, -5.8], "rev-vdW-DF2": [-10.6, -8.2], "optB88-vdW": [-10.8, -8.3, -6.6]}, "notes_on_the_results": {"doubts": ["On its path the molecule comes near its periodic image, so the values include that contact.", "The layer is crowded, in that its weakest molecule gains 0.8 eV less than a lone one in r²SCAN+rVV10. Any one molecule's loss can relieve that, so a fast loss may only thin the layer."]}}}, "HfO₂": {"height_Å": 8.9, "bonds_to_the_face": {"Si–O": {"for_each_molecule": 1.0, "mean_Å": 1.66}}, "share_of_the_face_hidden_from_above": 0.96, "widest_opening_from_above_Å": 1.6, "widest_opening_with_one_missing_Å": 1.9, "face's_protons_left_in_the_cell": {"O–H": 5}, "energy_of_adding_the_first_eV": {"r²SCAN+rVV10": -1.78, "rev-vdW-DF2": -1.55, "optB88-vdW": -1.95, "HSE06-D3(BJ)": -2.04, "ωB97M-V": -1.89, "spread": "0.49 eV (28%)"}, "loss_by_heat": {"equation": "C₁₀H₂₃OSi* + H* → C₁₀H₂₄OSi", "doubts": ["Some of these results are doubtful; see the notes after them."], "reaction_energy_with_the_by_product_in_the_gas_eV": {"r²SCAN+rVV10": 1.83, "rev-vdW-DF2": 1.63, "optB88-vdW": 1.97, "HSE06-D3(BJ)": 1.77, "ωB97M-V": 1.92, "spread": "0.34 eV (19%)"}, "vibrations": "calculated", "log10_rate_per_molecule_per_second": {"r²SCAN+rVV10": [0.0], "rev-vdW-DF2": [1.1, 3.4, 5.0], "optB88-vdW": [-1.3, 2.8, 4.7], "HSE06-D3(BJ)": [0.0, 4.2], "ωB97M-V": [-1.1, 1.8, 3.6]}, "notes_on_the_results": {"doubts": ["The layer is crowded, in that its weakest molecule gains 0.8 eV less than a lone one in r²SCAN+rVV10. Any one molecule's loss can relieve that, so a fast loss may only thin the layer."]}}, "loss_by_H₂O": {"equation": "C₁₀H₂₃OSi* + H₂O → C₁₀H₂₄OSi + OH*", "doubts": ["Some of these results are doubtful; see the notes after them."], "reaction_energy_with_the_by_product_in_the_gas_eV": {"rev-vdW-DF2": 0.91, "optB88-vdW": 1.35, "HSE06-D3(BJ)": 1.11, "ωB97M-V": 1.17}, "vibrations": "calculated", "log10_rate_per_molecule_per_second": {"rev-vdW-DF2": [-4.1, -3.1, -2.4], "optB88-vdW": [-5.7], "HSE06-D3(BJ)": [-4.8, -3.6, -2.8], "ωB97M-V": [-4.7, -3.5, -2.7]}, "notes_on_the_results": {"doubts": ["A stretch of its way has no located saddle, and a higher one may lie there.", "The layer is crowded, in that its weakest molecule gains 0.8 eV less than a lone one in r²SCAN+rVV10. Any one molecule's loss can relieve that, so a fast loss may only thin the layer."]}}}}, "precursor_on_a_full_layer": {"W(110)": {"note": "These take the layer as given, though r²SCAN+rVV10 doesn't show it to stay at 150 or 250 or 350 °C.", "cell": "1.48 nm², with 170 atoms in the slab and its layer, 2×2 k-points and a cutoff of 510 eV", "whole_molecule": {"held_by": "no bond or hydrogen bond, going by distances", "shortest_distances_Å": {"its H to an inhibitor's H": 2.05}, "height_of_its_Hf_above_the_undisturbed_layer's_highest_heavy_atom_Å": 0.7, "bader_charge_of_the_bound_molecule_e": 0.01, "binding_energy_eV": {"r²SCAN+rVV10": -0.75, "rev-vdW-DF2": -0.69, "optB88-vdW": -1.08, "spread": "0.39 eV (52%)"}, "vibrations": "estimated", "desorption": {"log10_prefactor_per_second_at_250_C": 19.1, "log10_rate_constant_per_second": {"r²SCAN+rVV10": [11.4, 12.9, "at once"], "rev-vdW-DF2": [12.2, "at once", "at once"], "optB88-vdW": [7.6, 9.8, 11.3], "spread": [4.6, null, null]}}}, "fastest_reaction_by_r²SCAN+rVV10_at_250_C": {"equation": "Hf(NMe₂)₄ → C₈H₂₃HfN₄* + H*, by C–H scission", "doubts": ["Some of these results are doubtful; see the notes after them."], "sort": "scission of one of its C–H bonds", "lengths_at_its_top_Å": {"C–H, parting": 1.87}, "vibrations": "estimated", "log10_prefactor_per_second_at_250_C": 10.9, "notes_on_the_results": {"doubts": ["By r²SCAN+rVV10 at 250 °C its H could return within a second, so its rate holds only if that H is carried off."]}}, "other_reactions": [{"equation": "Hf(NMe₂)₄ → Hf(NMe₂)₃* + NMe₂*", "doubts": ["Some of these results are doubtful; see the notes after them."], "notes_on_the_results": {"doubts": ["Its saddle wasn't followed down to the reactants and the products.", "Its product is a neutral HfC₇H₂₁N₃ with no bond to the face or the layer, which could desorb. That wasn't calculated, so its rate isn't that of anything's staying, and leaves out any escape before that product falls back.", "The search moved inhibitors by up to 3.2 Å across the face, and the energies include that. No barrier to those moves was calculated, so the layer may block more than this shows.", "Other bonds changed too, or an inhibitor was pushed up, and the energies include that."]}}]}, "HfO₂": {"note": "These take the layer as given, though r²SCAN+rVV10 doesn't show it to stay at 150 or 250 or 350 °C.", "cell": "1.19 nm², with 204 atoms in the slab and its layer, 1×1 k-points and a cutoff of 540 eV", "not_searched": ["The clean face's reaction Hf(NMe₂)₄ → Hf(NMe₂)₃* + NMe₂* wasn't searched here."], "whole_molecule": {"held_by": "no bond or hydrogen bond, going by distances", "shortest_distances_Å": {"its H to an inhibitor's H": 2.18}, "height_of_its_Hf_above_the_undisturbed_layer's_highest_heavy_atom_Å": -2.7, "bader_charge_of_the_bound_molecule_e": 0.01, "binding_energy_eV": {"r²SCAN+rVV10": -0.93, "rev-vdW-DF2": -0.89, "optB88-vdW": -1.37, "HSE06-D3(BJ)": -1.01, "ωB97M-V": -1.1, "spread": "0.48 eV (52%)"}, "vibrations": "estimated", "desorption": {"log10_prefactor_per_second_at_250_C": 19.1, "log10_rate_constant_per_second": {"r²SCAN+rVV10": [9.3, 11.2, 12.4], "rev-vdW-DF2": [9.9, 11.7, 12.8], "optB88-vdW": [4.1, 7.0, 8.9], "HSE06-D3(BJ)": [8.4, 10.4, 11.8], "ωB97M-V": [7.3, 9.6, 11.1], "spread": [5.8, 4.7, 3.9]}}}, "fastest_reaction_by_r²SCAN+rVV10_at_250_C": {"equation": "Hf(NMe₂)₄ → HfC₈H₂₄N₄(H)*, with what it took from the face in brackets", "doubts": ["Some of these results are doubtful; see the notes after them."], "sort": "a reaction in which the face's O–H bond parts", "lengths_at_its_top_Å": {"O–H, parting": 1.25, "N–H, forming": 1.31}, "vibrations": "estimated", "log10_prefactor_per_second_at_250_C": 7.7, "notes_on_the_results": {"doubts": ["By r²SCAN+rVV10 at 250 °C its product mostly falls back, so its rate rests on the assumed further step, and would be higher if that is quicker.", "Its saddle wasn't followed down to the reactants and the products.", "Its product has a HfC₈H₂₅N₄ with no bond to the face or the layer. Whether that would stay wasn't calculated.", "Other bonds changed too, or an inhibitor was pushed up, and the energies include that."]}}}}, "precursor_on_a_layer_with_one_molecule_missing": {"W(110)": {"note": "These take the layer as given, though r²SCAN+rVV10 doesn't show it to stay at 150 or 250 or 350 °C.", "cell": "1.48 nm², with 127 atoms in the slab and its layer, 2×2 k-points and a cutoff of 510 eV", "not_searched": ["No further reaction was searched, since in the learned potential the precursor reacts freely with the face itself."], "whole_molecule": {"held_by": "no bond or hydrogen bond, going by distances", "shortest_distances_Å": {"its H to the face's W": 2.4}, "height_of_its_Hf_above_the_undisturbed_layer's_highest_heavy_atom_Å": 1.5, "bader_charge_of_the_bound_molecule_e": -0.02, "binding_energy_eV": {"r²SCAN+rVV10": -1.14, "rev-vdW-DF2": -1.0, "optB88-vdW": -1.33, "spread": "0.33 eV (29%)"}, "vibrations": "estimated", "desorption": {"log10_prefactor_per_second_at_250_C": 19.1, "log10_rate_constant_per_second": {"r²SCAN+rVV10": [6.8, 9.2, 10.7], "rev-vdW-DF2": [8.5, 10.5, 11.9], "optB88-vdW": [4.6, 7.4, 9.3], "spread": [3.9, 3.1, 2.6]}}}, "fastest_reaction_by_r²SCAN+rVV10_at_250_C": {"equation": "Hf(NMe₂)₄ → C₈H₂₃HfN₄* + H*, by C–H scission", "sort": "scission of one of its C–H bonds", "lengths_at_its_top_Å": {"C–H, parting": 1.54}, "reaction_energy_eV": {"r²SCAN+rVV10": -3.11, "rev-vdW-DF2": -2.45, "optB88-vdW": -2.45, "spread": "0.66 eV (21%)"}, "vibrations": "estimated", "log10_prefactor_per_second_at_250_C": 12.6}}, "HfO₂": {"note": "These take the layer as given, though r²SCAN+rVV10 doesn't show it to stay at 150 or 250 or 350 °C.", "cell": "1.19 nm², with 171 atoms in the slab and its layer, 1×1 k-points and a cutoff of 540 eV", "not_searched": ["The clean face's reaction Hf(NMe₂)₄ → Hf(NMe₂)₃* + NMe₂* wasn't searched here."], "whole_molecule": {"held_by": "no bond or hydrogen bond, going by distances", "shortest_distances_Å": {"its H to an inhibitor's C": 2.62}, "height_of_its_Hf_above_the_undisturbed_layer's_highest_heavy_atom_Å": 0.5, "bader_charge_of_the_bound_molecule_e": 0.02, "binding_energy_eV": {"r²SCAN+rVV10": -0.93, "rev-vdW-DF2": -0.87, "optB88-vdW": -1.27, "HSE06-D3(BJ)": -0.92, "ωB97M-V": -1.04, "spread": "0.40 eV (43%)"}, "vibrations": "estimated", "desorption": {"log10_prefactor_per_second_at_250_C": 19.1, "log10_rate_constant_per_second": {"r²SCAN+rVV10": [9.3, 11.2, 12.5], "rev-vdW-DF2": [10.1, 11.8, 13.0], "optB88-vdW": [5.3, 8.0, 9.7], "HSE06-D3(BJ)": [9.4, 11.3, 12.5], "ωB97M-V": [8.0, 10.1, 11.5], "spread": [4.8, 3.8, 3.3]}}}, "other_reactions": [{"equation": "Hf(NMe₂)₄ → HfC₈H₂₄N₄(H)*, with what it took from the face in brackets", "doubts": ["Some of these results are doubtful; see the notes after them."], "r²SCAN+rVV10": {"reaction_energy_eV": -0.64}, "notes_on_the_results": {"doubts": ["At 250 °C its product mostly falls back.", "Its saddle wasn't followed down to the reactants and the products.", "Its product has a HfC₈H₂₅N₄ with no bond to the face or the layer. Whether that would stay wasn't calculated.", "The search met a form of the layer that lies 0.29 eV below the one that it was given, and its energies count from that."]}}, {"doubts": ["Its top is a structure with a sum of its reacting bonds' lengths held where, in DFT's own scan along that, the force on its spring changed sign.", "Some of these results are doubtful; see the notes after them."], "r²SCAN+rVV10": {"reaction_energy_with_the_by_product_in_the_gas_eV": -0.84}, "notes_on_the_results": {"doubts": ["Its top is a constrained structure, and no saddle.", "The search met a form of the layer that lies 0.29 eV below the one that it was given, and its energies count from that.", "Other bonds changed too, or an inhibitor was pushed up, and the energies include that."]}}], "notes_on_the_results": {"doubts": ["The search met a form of the layer that lies 0.29 eV below the one that it was given, and its energies count from that."]}}}, "comparison": {"about": "These are calculated steps on ideal slabs, and no forecast of whether or where a film grows, even where the methods agree. A rule that we built on such steps called 22 of 50 published cases of selective deposition rightly (44%), where always saying “no selectivity” gets 25. What follows comes from the same states as the rates above. The precursor's uptake is how often an empty site gains it for at least a second. Where the bound molecule stays that long, every collision is assumed to count, less any that a calculated saddle before that state turns back. Otherwise it's the collisions times the chance of its likeliest reaction that leaves its central atom there. It has a range where a product can fall back or carry that atom off, or where the whole molecule, if it ignored its neighbours, would fill most sites but leaves within a second, as the further step that uses that state up takes a second or no time. Where r²SCAN+rVV10 has a by-product leave within that second, its calculated exit is the further step, and gives no range. By our own criterion the inhibitor stays where a lone molecule takes the layer's form within 100 s at 100 Pa, and then can't return to the gas within a second. A form that loses an H to a metal, or an acidic one to a bare metallic nitride's N or a metal's adsorbed O (whose hop to the metal is assumed), stays instead unless it's over 0.2 eV uphill in free energy, with that H adsorbed or gone as H₂ at 0.1 Pa, and always where we lack the H's energy. The layer is then taken to be complete, unless heat removes one of its molecules, or takes one over the top of a scission on a metal (other than a β hydrogen's), within a second, which may only thin it, and the precursor then has no rate. Nor has it where a form that wouldn't last crosses such a top, or loses one of two fragments other than H, sooner than it returns to the gas. Otherwise, where no form stays the surface is taken to be clean, though a few molecules may still break there, and where only another form does, whose layer wasn't calculated, the precursor has no rate. A layer is full by our own cut-off on what a further molecule gains, and a missing molecule's site is as it was before the inhibitor came. Further bonds, cross-links and reactions of a molecule's leftover ligands are left out, and only a few sorts of loss were searched. A form that has given off a by-product is assumed not to return, though on a hydroxylated oxide it might, by taking a neighbouring OH's proton.", "the_inhibitor's_fate": {"W(110)": {"note": "These leave out a possible way of decomposing, which wasn't searched.", "r²SCAN+rVV10": ["thins or decomposes", "thins or decomposes", "thins or decomposes"], "rev-vdW-DF2": ["thins or decomposes", "thins or decomposes", "thins or decomposes"], "optB88-vdW": ["thins or decomposes", "thins or decomposes", "thins or decomposes"]}, "HfO₂": {"r²SCAN+rVV10": ["stays in another form", "thins or decomposes", "thins or decomposes"], "rev-vdW-DF2": ["reacts too slowly to stay", "thins or decomposes", "thins or decomposes"], "optB88-vdW": ["stays in another form", "thins or decomposes", "thins or decomposes"], "HSE06-D3(BJ)": ["stays in another form", "thins or decomposes", "thins or decomposes"], "ωB97M-V": ["stays in another form", "thins or decomposes", "thins or decomposes"]}}, "log10_of_the_precursor's_uptake_on_W(110)_over_that_on_HfO₂": {"without the inhibitor": {"r²SCAN+rVV10": [0.0, 0.0, 0.0], "rev-vdW-DF2": [0.0, 0.0, 0.2], "optB88-vdW": [0.0, 0.0, 0.0], "spread": [0.0, 0.0, 0.2]}}, "at_250_C": {"without the inhibitor": "By r²SCAN+rVV10, on W(110) the precursor binds by 4.0 eV and stays, and is assumed to be taken up at every collision, which is an upper limit, as any barrier on its way in is left out. On HfO₂ the precursor is taken up by reacting (O–H* + Hf(NMe₂)₄ → O–Hf(NMe₂)₃* + HNMe₂), at about 10^4 s⁻¹. Its calculated uptake is within tenfold on the two by all 3 methods. It's over 1 s⁻¹ on both by all 3 methods."}}, "run_times": {"about": "Measured hours of all the calculations that this pair draws on, most of which other records share. A card is a GPU.", "programs": ["dft", "dft", "PET-MAD-S 1.6.0", "dft-python", "simple-dftd3 1.7"], "r²SCAN+rVV10": {"core_hours": 4801.25}, "rev-vdW-DF2": {"core_hours": 315.28}, "optB88-vdW": {"core_hours": 330.61}, "HSE06-D3(BJ)": {"core_hours": 426.08, "card_hours": 0.08}, "ωB97M-V": {"core_hours": 1231.79, "card_hours": 0.19}, "searches, and other runs": {"core_hours": 1400.61, "card_hours": 0.42}}}